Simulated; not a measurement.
{"formula": "CeCr(PO4)2", "space_group": "P-3", "property": "magnetic ground state among collinear orders", "method": {"name": "r²SCAN+U (U = 1 eV on Ce and 1 eV on Cr)", "program": "dft", "known_error": "On oxides and halides with a U in our tests, it told rightly whether a magnet has a net moment or is an antiferromagnet in 158 of 184, missed measured ordered moments by 0.3 μB on average, and gave an order to 10 of 11 that really have none."}, "notes": ["The moments are spins alone, and a site's is that within a sphere whose radius is about 0.4 of its atom's shortest bond.", "The electrons with a U may settle in several states, and this is the lowest that a search found in this cell. The moment on Ce is the spin alone, without the orbital moment, which opposes the spin and is usually larger.", "In our tests on oxides, the gap in r²SCAN with a U missed measured ones by 0.5 eV on average, and was about as often too wide as too narrow."], "caution": "Some of these results are doubtful; see the notes after them.", "structure": {"cell": {"a": 4.889, "c": 6.862}, "sites": [["Ce", "1a", 0, 0, 0], ["Cr", "1b", 0, 0, 0.5], ["P", "2d", "1/3", "2/3", 0.2496], ["O", "2d", "1/3", "2/3", 0.0262], ["O", "6g", 0.0769, 0.3367, 0.3152]], "relaxed_in": "r²SCAN+U (U = 1 eV on Ce and 1 eV on Cr)", "starting_structure": "a calculated one from the Alexandria database"}, "values": {"magnetic_order": "ferrimagnetic", "kind_of_order_is_decided_in_this_method": false, "net_moment_μB_per_formula_unit": 2.0, "magnetisation_T": 0.16, "site_moments_μB": {"Ce": -0.96, "Cr": 2.43}, "list_of_orders": [{"order": "the ground state's order (spins opposed in none of the Cr–Cr pairs at 4.89 Å, none at 6.86 Å and all of the Ce–Cr pairs at 3.43 Å)", "energy_meV_per_magnetic_atom": -1.3}, {"order": "spins opposed in 2/3 of the Cr–Cr pairs at 4.89 Å, none at 6.86 Å and all of the Ce–Cr pairs at 3.43 Å", "energy_meV_per_magnetic_atom": -1.2}, {"order": "spins opposed in none of the Cr–Cr pairs at 4.89 Å, all at 6.86 Å and half of the Ce–Cr pairs at 3.43 Å", "energy_meV_per_magnetic_atom": -0.7}, {"order": "parallel spins", "energy_meV_per_magnetic_atom": 0}]}, "ground_state": {"method": "r²SCAN+U", "program": "dft", "energy_above_hull_meV_per_atom": 31}, "notes_on_the_results": {"notes": ["By their coarse meshes of k-points, the list's energies can be several meV off.", "The magnetic order is undecided, since the lowest states are too close to rank with confidence. One of them has opposed spins and no net moment, and the values are for another. Spins are opposed in all of the Ce–Cr pairs at 3.43 Å and in none of the Ce–Ce pairs at 4.89 Å.", "This is the lowest state found from seven collinear starts. The list's distances and energies, per Ce or Cr atom, are from rougher runs with fewer k-points, on the structure relaxed from parallel spins. With the full k-points, and relaxed only where that promised a gain, this state lies 1.2 meV per Ce or Cr atom below parallel spins. Relaxing this order promised next to no gain, so its structure is the one to which the parallel start relaxed. The list leaves out further states, from −0.7 up."]}}